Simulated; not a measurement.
{"formula": "C16H32N4O8S2", "space_group": "P-1", "property": "Bader charges", "method": {"name": "r²SCAN+rVV10, with Bader's analysis of the density", "program": "our DFT code", "known_error": "In our tests on over 100 crystals, our DFT code's and VASP's mean charges of an element differed by 0.01 e in the median, and by about 0.3 e at most, in perchlorates, where our DFT code's match a calculation with all the electrons."}, "notes": ["Sites are numbered by element in the order of the structure's list, and are given only where an element's atoms differ by 0.05 e or more.", "A Bader charge is not an oxidation state: in a salt it's usually smaller, and in an alloy it also counts how the atoms share the space.", "Our own script averages the atoms' charges, and gives any maximum of the density on a bond between two like atoms of a non-metal or metalloid to those atoms.", "The remaining notes are on the crystal's structure and ground state.", "In a crystal of molecules, the gap in r²SCAN+rVV10 was typically 35 to 45% narrower than by G₀W₀ in our tests."], "values": {"mean_charges_e": {"C": 0.05, "H": 0.25, "O": -1.38, "N": -1.16, "S": 3.4}, "charges_of_unlike_sites_e": {"C1": -0.02, "C2": -0.04, "C3": -0.02, "C4": -0.22, "C5": 0.01, "C6": -0.02, "C7": 0.38, "C8": 0.31, "H1": 0.09, "H2": 0.42, "H3": 0.01, "H4": 0.49, "H5": 0.41, "H6": 0.09, "H7": 0.62, "H8": 0.03, "H9": 0.01, "H10": 0.54, "H11": 0.5, "H12": 0.03, "H13": 0.62, "H14": 0.12, "H15": 0.01, "H16": 0.05, "O1": -1.42, "O2": -1.27, "O3": -1.41, "O4": -1.41}, "mean_basin_volumes_Å3": {"C": 9.6, "H": 4.7, "O": 17.7, "N": 14.3, "S": 5.1}}, "structure": {"cell": {"a": 7.939, "b": 8.086, "c": 9.436, "alpha": 72.05, "beta": 66.9, "gamma": 79.52}, "sites": [["C", "2i", 0.0388, 0.418, 0.4826], ["C", "2i", 0.0359, 0.7374, 0.406], ["C", "2i", 0.1819, 0.733, 0.2674], ["C", "2i", 0.1879, 0.42, 0.3352], ["C", "2i", 0.2227, 0.5024, 0.7863], ["C", "2i", 0.2582, 0.5734, 0.2308], ["C", "2i", 0.2792, 0.3119, 0.7848], ["C", "2i", 0.3275, 0.6268, 0.6298], ["H", "2i", 0.021, 0.1381, 0.5695], ["H", "2i", 0.035, 0.2137, 0.9527], ["H", "2i", 0.0752, 0.5262, 0.8083], ["H", "2i", 0.1167, 0.8231, 0.6376], ["H", "2i", 0.1951, 0.1966, 0.0255], ["H", "2i", 0.2371, 0.8538, 0.1849], ["H", "2i", 0.2147, 0.9866, 0.9105], ["H", "2i", 0.2445, 0.5275, 0.8853], ["H", "2i", 0.2648, 0.2882, 0.682], ["H", "2i", 0.2529, 0.841, 0.729], ["H", "2i", 0.3234, 0.8999, 0.5275], ["H", "2i", 0.3172, 0.5963, 0.5286], ["H", "2i", 0.3568, 0.8202, 0.9017], ["H", "2i", 0.3711, 0.5709, 0.1197], ["H", "2i", 0.4243, 0.2831, 0.7707], ["H", "2i", 0.4723, 0.6214, 0.6125], ["O", "2i", 0.132, 0.1348, 0.2918], ["O", "2i", 0.2347, 0.8626, 0.8991], ["O", "2i", 0.3752, 0.1235, 0.3922], ["O", "2i", 0.4138, 0.2736, 0.1149], ["N", "2i", 0.1726, 0.1882, 0.9291], ["N", "2i", 0.2522, 0.8091, 0.6279], ["S", "2i", 0.2854, 0.2223, 0.2795]], "relaxed_in": "r²SCAN+rVV10", "starting_structure": "a measured one from the Crystallography Open Database"}, "ground_state": {"method": "r²SCAN+rVV10", "program": "our DFT code", "energy_above_hull_meV_per_atom": 125, "magnetic_order": "none"}, "notes_on_the_results": {"notes": ["The basins leave out 3% of the cell, where the density is under 0.001 electrons per bohr³.", "The remaining notes are on the crystal's structure and ground state.", "Its volume ends 6% smaller than in the measured structure from which it began. The calculation leaves out thermal and zero-point expansion."]}, "run_times": {"this_property": ["Our DFT code, r²SCAN+rVV10 single point with Bader charges (62 atoms, 96 k-points): 47 s on 16 vCPUs (AMD EPYC)."]}}